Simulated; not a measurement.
{"formula": "Tl2PbGe2S6", "space_group": "C2/c", "property": "electric field gradients and quadrupole couplings", "method": {"name": "r²SCAN+rVV10", "program": "dft", "known_error": "In our tests on 74 crystals, 83 quadrupole couplings of various elements lay typically 10% from the measured ones, and within 25% four times in five, though small ones can be far off."}, "notes": ["The gradients are for atoms at rest. Vzz is the tensor's principal value of largest size. A coupling is the size of eQVzz/h, for the isotope's tabulated quadrupole moment Q (Stone, IAEA, INDC(NDS)-0833, 2021). A site's number counts its element's sites in the structure's order.", "Spin–orbit coupling is left out, which can move the gradients at and beside Tl and Pb. In our tests it moved some heavy elements' by next to nothing, and Bi's in Bi₂Se₃ by over half.", "We haven't compared a gradient at Tl and Pb with measurement, so the known error doesn't cover it.", "The remaining notes are on the crystal's structure and ground state.", "The gap in r²SCAN+rVV10 is typically 20 to 30% too narrow, by our tests.", "With spin–orbit coupling a gap in r²SCAN+rVV10 is usually too narrow, so it needn't be nearer the real one than the gap without."], "caution": "Some of these results are doubtful; see the notes after them.", "structure": {"cell": {"a": 9.118, "b": 14.075, "c": 8.931, "beta": 90.67}, "sites": [["Tl", "8f", 0.0996, 0.1379, 0.4632], ["Pb", "4e", 0, 0.4741, 0.25], ["Ge", "8f", 0.1841, 0.3416, 0.9379], ["S", "8f", 0.0503, 0.3701, 0.5501], ["S", "8f", 0.1946, 0.0402, 0.1598], ["S", "8f", 0.2271, 0.1984, 0.8313]], "relaxed_in": "r²SCAN+rVV10", "starting_structure": "a guess, made by putting other elements into another crystal's structure, and relaxing or resizing it with learned potentials"}, "values": {"sites": {"Tl": {"Vzz_1e21_V_per_m2": -5.78, "asymmetry": 0.74}, "Pb": {"Vzz_1e21_V_per_m2": 13.3, "asymmetry": 0.02}, "Ge": {"Vzz_1e21_V_per_m2": 6.2, "asymmetry": 0.81, "isotope": "73Ge", "quadrupole_coupling_size_MHz": 29.4, "highest_NQR_line_MHz": 4.63}, "S1": {"Vzz_1e21_V_per_m2": 13.5, "asymmetry": 0.29, "Vzz_axis": "towards a neighbouring Ge", "isotope": "33S", "quadrupole_coupling_size_MHz": 22.6, "highest_NQR_line_MHz": 11.5}, "S2": {"Vzz_1e21_V_per_m2": 13.5, "asymmetry": 0.24, "Vzz_axis": "towards a neighbouring Ge", "isotope": "33S", "quadrupole_coupling_size_MHz": 22.6, "highest_NQR_line_MHz": 11.4}, "S3": {"Vzz_1e21_V_per_m2": -14.6, "asymmetry": 0.51, "Vzz_axis": "at 89° to its shortest bond (to Ge)", "isotope": "33S", "quadrupole_coupling_size_MHz": 24.6, "highest_NQR_line_MHz": 12.8}}}, "ground_state": {"method": "r²SCAN+rVV10", "program": "dft", "energy_above_hull_meV_per_atom": 5, "magnetic_order": "none"}, "notes_on_the_results": {"notes": ["By Löwdin's projections, S1's p orbital along the axis of Vzz holds 1.30 electrons, and the two across it 1.66 each on average; S2's p orbital along the axis of Vzz holds 1.29 electrons, and the two across it 1.65 each on average; S3's p orbital along the axis of Vzz holds 1.77 electrons, and the two across it 1.37 each on average. These counts move charge from anions to cations, so they compare only between sites with like neighbours, and to about 0.03 electron. In our tests such counts followed large changes of a gradient, but not always those of about 10%.", "Where the asymmetry is near 1, Vzz's sign and axis say little."]}, "run_times": {"this_property": ["r²SCAN+rVV10 single point with electric field gradients (22 atoms, 72 k-points): 28 s on 16 vCPUs (Intel Xeon).", "r²SCAN+rVV10 single point (22 atoms, 72 k-points): 28 s on 16 vCPUs (Intel Xeon).", "Together these used 15 vCPU-minutes."]}}